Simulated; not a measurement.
{"formula": "Mg2HfFeRh4", "space_group": "P4/mmm", "property": "Bader charges", "method": {"name": "r²SCAN, with Bader's analysis of the density", "program": "our DFT code", "known_error": "In our tests on over 100 crystals, our DFT code's and VASP's mean charges of an element differed by 0.01 e in the median, and by about 0.3 e at most, in perchlorates, where our DFT code's match a calculation with all the electrons."}, "notes": ["A Bader charge is not an oxidation state: in a salt it's usually smaller, and in an alloy it also counts how the atoms share the space.", "Our own script averages the atoms' charges, and gives any maximum of the density on a bond between two like atoms of a non-metal or metalloid to those atoms.", "Electrons between the atoms, as in an electride, count as an atom's unless the density has a maximum there.", "The values leave out spin–orbit coupling.", "The remaining notes are on the crystal's structure and ground state.", "r²SCAN puts the magnetic metals Cr, Fe and Co too low in energy beside many of their compounds, so one that has been made can seem unstable, most of all where that element is among its competing phases.", "r²SCAN can give a metal moments that are too large, or that the real one lacks, and can choose the wrong order."], "values": {"mean_charges_e": {"Mg": 1.59, "Hf": 1.63, "Fe": 0.61, "Rh": -1.35}, "mean_basin_volumes_Å3": {"Mg": 5.0, "Hf": 12.7, "Fe": 11.5, "Rh": 21.1}}, "structure": {"cell": {"a": 4.373, "c": 6.208}, "sites": [["Mg", "1a", 0, 0, 0], ["Mg", "1d", 0.5, 0.5, 0.5], ["Hf", "1b", 0, 0, 0.5], ["Fe", "1c", 0.5, 0.5, 0], ["Rh", "4i", 0, 0.5, 0.2403]], "relaxed_in": "r²SCAN", "starting_structure": "a calculated one from the Open Quantum Materials Database"}, "ground_state": {"method": "r²SCAN", "program": "our DFT code", "energy_above_hull_meV_per_atom": 12, "magnetic_order": "ferromagnetic"}, "run_times": {"this_property": ["Our DFT code, r²SCAN single point with Bader charges (8 atoms, 720 k-points, spin-polarised): 77 s on 4 vCPUs (AMD EPYC)."]}}